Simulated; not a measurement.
{"formula": "Rb2Zn3(SeO3)4", "space_group": "P2_1/c", "property": "an insulator's quasiparticle gap, as photoemission measures it", "method": {"name": "G₀W₀, starting from the crystal as relaxed in r²SCAN", "program": "dft", "settings": {"start": "HSE06"}, "as_run": ["G₀W₀ from HSE06, by the DFT code, on the structure that r²SCAN relaxed in the DFT code, with the screening's full dependence on frequency and without spin–orbit coupling or phonons. G₀W₀'s gap includes the effect of the self-energy's off-diagonal terms."], "by_quantity": ["band gap, least direct gap: G₀W₀ from HSE06"], "in_general": "One step of many-body perturbation theory corrects a starting functional's band edges for screened exchange and correlation. Excitons, phonons and spin–orbit coupling, which usually lower absorption edges, are left out. Started from r²SCAN it averaged 0.1 eV above 24 simple solids' measured gaps, and started from HSE06 0.3, scattering by 0.2. Those tests extrapolated the basis, where this calculation takes the DFT code's correction for it, and their errors needn't hold where compact d or f levels form a band edge. None of these tests had the self-energy's off-diagonal terms. The DFT code calculates the quasiparticle levels. Our own scripts extrapolate them in k-points, apply the DFT code's correction for the incomplete basis and the effect of its off-diagonal terms, interpolate the corrections onto the crystal's denser bands, and for heavy atoms may estimate spin–orbit coupling from its effect in r²SCAN."}, "caution": "Some of these results are doubtful; see the notes after them.", "values": {"band_gap_by_G₀W₀_from_HSE06_in_eV": 7.51, "least_direct_gap_by_G₀W₀_from_HSE06_in_eV": 7.55, "excess_of_the_least_direct_gap_over_the_band_gap_by_G₀W₀_from_HSE06_in_eV": 0.04}, "structure": {"cell": {"a": 14.11, "b": 7.082, "c": 14.855, "beta": 94.82}, "sites": [["Rb", "4e", 0.0032, 0.1271, 0.3352], ["Rb", "4e", 0.4953, 0.6605, 0.1717], ["Zn", "4e", 0.1043, 0.1572, 0.0776], ["Zn", "4e", 0.2591, 0.1081, 0.7727], ["Zn", "4e", 0.3864, 0.118, 0.0799], ["Se", "4e", 0.1193, 0.6083, 0.404], ["Se", "4e", 0.2457, 0.5569, 0.7257], ["Se", "4e", 0.255, 0.0119, 0.5581], ["Se", "4e", 0.3841, 0.6705, 0.4064], ["O", "4e", 0.016, 0.7222, 0.3705], ["O", "4e", 0.0781, 0.0909, 0.9501], ["O", "4e", 0.1432, 0.0788, 0.5779], ["O", "4e", 0.1464, 0.532, 0.3008], ["O", "4e", 0.1752, 0.5602, 0.6268], ["O", "4e", 0.2057, 0.1396, 0.2767], ["O", "4e", 0.3005, 0.2109, 0.5146], ["O", "4e", 0.3104, 0.4956, 0.1647], ["O", "4e", 0.3547, 0.0142, 0.1972], ["O", "4e", 0.3715, 0.0458, 0.8566], ["O", "4e", 0.4067, 0.6196, 0.5176], ["O", "4e", 0.4927, 0.7427, 0.3773]], "relaxed_in": "r²SCAN", "starting_structure": "a measured one from the Crystallography Open Database"}, "notes_on_the_results": {"notes": ["G₀W₀ from HSE06, by the DFT code, on the structure that r²SCAN relaxed in the DFT code, with the screening's full dependence on frequency and without spin–orbit coupling or phonons. G₀W₀'s gap includes the effect of the self-energy's off-diagonal terms.", "Band gap by G₀W₀: 7.51 eV, indirect, from Γ to a point near k = (0.44, 0.32, 0.04). The least direct gap is 7.55 eV, at Γ. Other k-points, in another valley or along a flat band, lie so near an edge in energy that whether the gap is direct is too close to tell. Taken at face value, the valence band is 0.04 eV lower at the zone-boundary point k = (0, 0.5, 0) than at Γ, and the conduction band is 0.02 eV higher at the zone-boundary point k = (0.5, 0, 0) than at a point near k = (0.44, 0.32, 0.04). Here k is in the reciprocal axes of the conventional cell.", "In HSE06, G₀W₀'s two edge states lie 5.65 eV apart. With bare exact exchange in place of HSE06's exchange and correlation they would lie 13.1 eV apart, so screening and the bands' mixing together take back 5.6 eV. The quasiparticles' weights Z are 0.81 at the top and 0.85 at the bottom.", "Convergence: 4 k-points, with the screening and the empty bands cut off at 100 eV, give an unconverged 7.12 eV between the two states that form the edges once the basis is corrected, but before the bands mix. Extrapolating the mesh, from 2 and 4 points, changes that by −0.02 eV. The DFT code's own correction for the incomplete basis, taken from two further runs on that finer mesh, one without it and one with it and with the program's own choice of bands and screening cutoff, changes it by +0.43 eV. The self-energy's off-diagonal terms, which let the bands mix, are from one more run on that mesh, and change the gap by −0.03 eV. An edge lies between the mesh's points, where the correction is interpolated. The numerical error is about ±0.25 eV, mostly from the basis. That error's share from the basis isn't measured for this crystal, but is taken as 40% of the correction, and at least 0.25 eV. That of the mixing isn't estimated, and is left out.", "Where HSE06 mixes Zn's filled 3d levels into the valence top, the off-diagonal terms can undo part of that and raise the top, though no second code has checked by how much. The weights Z, the gaps between the same states and any remark on the bands' order are for the states before they mix. The compact d levels of Zn converge very slowly with the basis in GW, so where they form a band edge, the gap rests on the DFT code's correction for that basis, and may be off by a few tenths of an eV. But its accuracy isn't established for Zn, where the error may be larger. Spin–orbit coupling changes r²SCAN's gap by under 0.02 eV.", "The self-energy's off-diagonal terms, which G₀W₀ usually leaves out, are included here. They change its band gap by −0.03 eV, and that figure may be off by an amount that isn't measured for this crystal."], "on_the_method": {"caveats": ["Where HSE06 mixes Zn's filled 3d levels into the valence top, the off-diagonal terms can undo part of that and raise the top, though no second code has checked by how much. The weights Z, the gaps between the same states and any remark on the bands' order are for the states before they mix. The compact d levels of Zn converge very slowly with the basis in GW, so where they form a band edge, the gap rests on the DFT code's correction for that basis, and may be off by a few tenths of an eV. But its accuracy isn't established for Zn, where the error may be larger.", "The self-energy's off-diagonal terms, which G₀W₀ usually leaves out, are included here. They change its band gap by −0.03 eV, and that figure may be off by an amount that isn't measured for this crystal.", "An edge lies between the mesh's points, where the correction is interpolated. The numerical error is about ±0.25 eV, mostly from the basis. That error's share from the basis isn't measured for this crystal, but is taken as 40% of the correction, and at least 0.25 eV. That of the mixing isn't estimated, and is left out."], "uncertainty_of_the_calculation": {"band gap": "0.25 eV"}}}, "run_times": {"this_calculation": ["G₀W₀@HSE06 quasiparticle energies with their ground state, 2 runs (84 atoms, 3,739 bands, 100 eV screening cutoff): 4.8 min (4 k-points) and 15 min (2 k-points) on 60 vCPUs.", "G₀W₀@HSE06 quasiparticle energies without the basis correction, with their ground state (84 atoms, 4 k-points, 3,739 bands, 100 eV screening cutoff): 16 min on 60 vCPUs (Intel Xeon).", "G₀W₀@HSE06 quasiparticle energies with the basis correction, with their ground state (84 atoms, 4 k-points, 2,219 bands, 101 eV screening cutoff): 4.3 min on 60 vCPUs (Intel Xeon).", "G₀W₀@HSE06 quasiparticle energies with the basis correction and off-diagonal terms, with their ground state (84 atoms, 4 k-points, 2,219 bands, 101 eV screening cutoff): 3.7 min on 60 vCPUs (Intel Xeon).", "r²SCAN single point with band energies, 2 runs (84 atoms, 8 k-points): 39 s (bands at 1 k-point) and 97 s (bands at 3 k-points) on 16 vCPUs (Intel Xeon).", "r²SCAN+SOC single point with band energies (84 atoms, 8 k-points, with a search for the band edges over many further k-points): 11 min on 16 vCPUs (Intel Xeon).", "Together these used 47 vCPU-hours."]}}